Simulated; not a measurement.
{"material": "amorphous SiZnO₃ on 4H-SiC", "family": "amorphous insulators on GaN and silicon carbide", "design": {"channel": "4H-SiC", "host": "Si", "guest": "Zn", "share": 0.5, "nitrogen": 0}, "what": "one cell of amorphous SiZnO₃", "formula": "Zn25O75Si25", "method": "Quenched from the melt with the learned potential PET-MAD, which also gave the vibrations, and relaxed with its cell in r²SCAN (our DFT code). The gap with vibrations is from one snapshot, so its difference from the gap at rest is noisy. A gap is at Γ. It passes over one filled level for every 20 anions, and up to as many empty ones that are spread over fewer than ten atoms. The optical permittivity is from r²SCAN in VASP.", "check_against_measurements": {"summary": "Barriers for holes were compared with 18 photoemission values from three groups, mostly of simple oxides on GaN. A change of insulator within one group's values was 0.63 eV off, against 1.03 eV for predicting no change, but among the metal oxides alone it was hardly better than predicting no change. Barriers for electrons failed the same check (1.6 eV off, no better than no change), and oxynitrides, the interface's own dipole and the other properties are unchecked.", "properties": {"barrier for holes": {"bar": "missed, with an error in a change of 0.63 eV, where 0.5 was allowed and predicting no change gives 1.03", "least_change_taken_as_resolved": "0.65 eV"}}, "failed": {"barrier for electrons": "an error in a change of 1.63 eV, against a bar of 0.50 and 1.60 for predicting no change"}}, "known_limit": "Against 12 measured cases on GaN and SiC, ten of this method's conduction edges were within about 0.8 eV, as often high as low. MgO's was about 3 eV too low, and that of an oxide of Al and Ti 1.5 eV too high. So a change in the barrier for electrons between insulators was no better than predicting none.", "caveats": ["By our own rule, a cell is partly crystallised if its cations' strongest Bragg peak is over half a perfect crystal's. Glassy ones have 0.15 to 0.4 of it, and some lie between.", "The hybrid's gaps of these glasses can miss those of real films by about 2 eV either way. Silica's is 9.9 eV against a measured 8.9 (Afanas'ev and Stesmans, 2000), and MgO's barriers on GaN are 2.3 eV for holes and 0.1 for electrons, against a measured 1.2 and 2.8 (Supardan and colleagues, 2019)."], "quench_ps": 14.4, "partly_crystallised": false, "density_g_cm3": 3.345, "optical_permittivity_zz": 2.568, "gap_ev": {"r2scan": 3.219, "hse06": 4.534, "dielectric_dependent_pbe0": 6.75, "dielectric_dependent_pbe0_with_vibrations": 6.4}, "cations": {"Si": {"anions_around": 4.0, "median_bond_angstrom": 1.622}, "Zn": {"anions_around": 3.72, "median_bond_angstrom": 1.954}}, "largest_force_left_ev_angstrom": 0.055, "structure_from_learned_potential": {"lattice_angstrom": [[12.128, 0.0, 0.0], [0.0, 12.128, 0.0], [0.0, 0.0, 12.128]], "sites_fractional": [["Si", 0.3941, 0.5459, 0.009], ["O", 0.6728, 0.5718, 0.5854], ["O", 0.9579, 0.2221, 0.0367], ["O", 0.5916, 0.0209, 0.8659], ["Si", 0.8972, 0.6409, 0.7037], ["O", 0.8659, 0.2758, 0.4382], ["O", 0.3315, 0.8991, 0.6337], ["Si", 0.6229, 0.2803, 0.0423], ["O", 0.694, 0.1165, 0.2742], ["Zn", 0.7349, 0.9954, 0.185], ["Zn", 0.197, 0.4136, 0.4325], ["O", 0.7144, 0.8468, 0.2366], ["O", 0.5889, 0.5014, 0.7782], ["Si", 0.2164, 0.68, 0.4489], ["O", 0.4124, 0.4614, 0.9052], ["Zn", 0.2325, 0.3241, 0.1965], ["O", 0.3979, 0.1184, 0.8689], ["O", 0.7315, 0.8711, 0.8131], ["O", 0.4453, 0.4085, 0.3094], ["O", 0.0919, 0.8025, 0.1784], ["O", 0.8702, 0.7691, 0.6814], ["Si", 0.4585, 0.676, 0.4678], ["O", 0.7521, 0.2533, 0.0384], ["Zn", 0.1668, 0.9225, 0.0801], ["O", 0.1998, 0.5052, 0.6918], ["Si", 0.6081, 0.9157, 0.7858], ["O", 0.8777, 0.703, 0.3263], ["O", 0.4511, 0.2402, 0.4468], ["Zn", 0.1878, 0.389, 0.7994], ["O", 0.5554, 0.6068, 0.4039], ["Si", 0.184, 0.1574, 0.4075], ["Zn", 0.5688, 0.8411, 0.3113], ["O", 0.0581, 0.3706, 0.5119], ["Si", 0.9793, 0.265, 0.508], ["Si", 0.8423, 0.8856, 0.7403], ["O", 0.5003, 0.9847, 0.2514], ["Zn", 0.47, 0.9048, 0.5688], ["Si", 0.2442, 0.8113, 0.6706], ["O", 0.8661, 0.4192, 0.9639], ["O", 0.4869, 0.7989, 0.1645], ["Si", 0.4022, 0.1429, 0.5258], ["Zn", 0.0764, 0.5098, 0.5986], ["Zn", 0.5806, 0.0733, 0.3718], ["O", 0.2785, 0.2721, 0.7687], ["O", 0.0585, 0.1451, 0.7784], ["Si", 0.4631, 0.3856, 0.1804], ["O", 0.023, 0.3652, 0.7625], ["Si", 0.9731, 0.2416, 0.7561], ["O", 0.4425, 0.6414, 0.5945], ["Zn", 0.5628, 0.6891, 0.0877], ["O", 0.3443, 0.4249, 0.5008], ["O", 0.4255, 0.1561, 0.6549], ["O", 0.268, 0.5667, 0.0404], ["O", 0.1257, 0.8638, 0.712], ["Zn", 0.1103, 0.7385, 0.8268], ["O", 0.0489, 0.0235, 0.0621], ["Zn", 0.8145, 0.1952, 0.32], ["O", 0.2706, 0.7362, 0.7822], ["Si", 0.0395, 0.7418, 0.0714], ["O", 0.4962, 0.8033, 0.4473], ["O", 0.5187, 0.8243, 0.7928], ["O", 0.5853, 0.3308, 0.1595], ["Si", 0.6409, 0.5213, 0.4638], ["O", 0.6134, 0.3867, 0.9555], ["Si", 0.8617, 0.2829, 0.9669], ["O", 0.2069, 0.2731, 0.3446], ["Zn", 0.4115, 0.7335, 0.8412], ["Si", 0.3921, 0.2133, 0.7719], ["O", 0.9442, 0.1364, 0.2333], ["O", 0.0557, 0.162, 0.459], ["O", 0.4651, 0.5069, 0.117], ["O", 0.9486, 0.91, 0.3821], ["O", 0.4538, 0.6596, 0.9722], ["O", 0.6941, 0.9308, 0.4579], ["O", 0.7939, 0.5737, 0.7604], ["O", 0.3407, 0.6589, 0.4031], ["O", 0.3016, 0.9219, 0.1659], ["O", 0.8407, 0.0291, 0.0715], ["O", 0.0545, 0.6098, 0.0653], ["O", 0.5533, 0.1739, 0.0109], ["O", 0.4564, 0.9793, 0.0303], ["Zn", 0.0076, 0.0404, 0.3421], ["Zn", 0.8675, 0.5922, 0.4391], ["O", 0.8666, 0.237, 0.8418], ["Zn", 0.7535, 0.2625, 0.5803], ["Zn", 0.9178, 0.9167, 0.9826], ["Zn", 0.3294, 0.5434, 0.6259], ["O", 0.1047, 0.8063, 0.9713], ["O", 0.9084, 0.7735, 0.0627], ["O", 0.9259, 0.2286, 0.6278], ["Zn", 0.984, 0.482, 0.8674], ["Zn", 0.0181, 0.7815, 0.3208], ["O", 0.2694, 0.1375, 0.5064], ["O", 0.1728, 0.0496, 0.3285], ["O", 0.7384, 0.3792, 0.6738], ["O", 0.5695, 0.409, 0.4869], ["O", 0.2152, 0.7167, 0.578], ["O", 0.6084, 0.9566, 0.6542], ["O", 0.9954, 0.6291, 0.7958], ["O", 0.7506, 0.5017, 0.3958], ["O", 0.4977, 0.2974, 0.7938], ["Si", 0.709, 0.0013, 0.57], ["Si", 0.6977, 0.5005, 0.696], ["O", 0.694, 0.1282, 0.5378], ["O", 0.1444, 0.5679, 0.4421], ["Zn", 0.0711, 0.9994, 0.7563], ["O", 0.3686, 0.3103, 0.1295], ["Si", 0.5257, 0.4111, 0.8529], ["O", 0.8213, 0.9744, 0.6412], ["Si", 0.951, 0.1047, 0.1027], ["Si", 0.1459, 0.5091, 0.0551], ["Zn", 0.805, 0.8538, 0.3773], ["Si", 0.437, 0.9238, 0.1513], ["O", 0.9349, 0.5872, 0.5857], ["O", 0.1227, 0.4495, 0.9389], ["O", 0.7039, 0.6279, 0.0879], ["O", 0.1353, 0.4347, 0.1624], ["O", 0.9368, 0.925, 0.8254], ["Si", 0.4499, 0.3735, 0.4382], ["O", 0.4678, 0.0383, 0.4771], ["Zn", 0.8021, 0.7182, 0.1782], ["O", 0.1672, 0.7848, 0.3822], ["Zn", 0.2306, 0.9022, 0.3054], ["Si", 0.4972, 0.073, 0.9439], ["Zn", 0.7492, 0.5104, 0.0066]]}, "structure_after_r2scan": {"lattice_angstrom": [[12.343, -0.036, 0.191], [-0.036, 12.035, -0.03], [0.191, -0.03, 11.82]], "sites_fractional": [["Si", 0.3952, 0.5595, 0.0125], ["O", 0.677, 0.5689, 0.5796], ["O", 0.9507, 0.2289, 0.0481], ["O", 0.6067, 0.0224, 0.8708], ["Si", 0.8988, 0.638, 0.6971], ["O", 0.8787, 0.2801, 0.4364], ["O", 0.3212, 0.9055, 0.6296], ["Si", 0.6196, 0.2829, 0.0486], ["O", 0.6868, 0.1258, 0.2699], ["Zn", 0.7339, 0.0005, 0.1855], ["Zn", 0.2065, 0.3982, 0.4344], ["O", 0.716, 0.8496, 0.234], ["O", 0.5914, 0.5061, 0.7795], ["Si", 0.2259, 0.6696, 0.4432], ["O", 0.4153, 0.4724, 0.9078], ["Zn", 0.2345, 0.3227, 0.1849], ["O", 0.411, 0.1112, 0.8664], ["O", 0.7223, 0.8584, 0.7949], ["O", 0.4335, 0.4164, 0.3138], ["O", 0.0829, 0.8309, 0.1854], ["O", 0.8733, 0.7652, 0.6667], ["Si", 0.4629, 0.6749, 0.4685], ["O", 0.7459, 0.2551, 0.0434], ["Zn", 0.1683, 0.9384, 0.0703], ["O", 0.1947, 0.5053, 0.6968], ["Si", 0.6103, 0.9245, 0.7766], ["O", 0.8769, 0.6961, 0.3226], ["O", 0.4493, 0.2351, 0.4367], ["Zn", 0.1864, 0.3897, 0.8069], ["O", 0.5606, 0.6075, 0.4002], ["Si", 0.1829, 0.1466, 0.398], ["Zn", 0.5732, 0.8562, 0.3217], ["O", 0.0685, 0.362, 0.5173], ["Si", 0.9862, 0.2601, 0.5078], ["Si", 0.8376, 0.8803, 0.7283], ["O", 0.4888, 0.9922, 0.2542], ["Zn", 0.4684, 0.9053, 0.5839], ["Si", 0.2423, 0.8096, 0.6687], ["O", 0.8613, 0.4194, 0.9636], ["O", 0.4867, 0.8002, 0.1772], ["Si", 0.3948, 0.1411, 0.5243], ["Zn", 0.0802, 0.5082, 0.5948], ["Zn", 0.5612, 0.0955, 0.3603], ["O", 0.2785, 0.2725, 0.8193], ["O", 0.058, 0.1337, 0.7769], ["Si", 0.4609, 0.3975, 0.1816], ["O", 0.0281, 0.3544, 0.7769], ["Si", 0.9755, 0.2324, 0.7616], ["O", 0.4434, 0.6338, 0.5966], ["Zn", 0.5622, 0.6901, 0.0969], ["O", 0.3437, 0.4112, 0.5156], ["O", 0.4021, 0.1735, 0.6545], ["O", 0.2715, 0.5739, 0.0521], ["O", 0.1214, 0.8513, 0.7119], ["Zn", 0.1154, 0.7227, 0.8293], ["O", 0.0464, 0.0298, 0.0517], ["Zn", 0.8064, 0.189, 0.3353], ["O", 0.2743, 0.7359, 0.7815], ["Si", 0.0433, 0.7539, 0.0804], ["O", 0.4999, 0.8038, 0.458], ["O", 0.5065, 0.8475, 0.7684], ["O", 0.5806, 0.3395, 0.1668], ["Si", 0.6399, 0.5174, 0.4576], ["O", 0.6105, 0.388, 0.9572], ["Si", 0.8575, 0.2826, 0.9726], ["O", 0.21, 0.2633, 0.335], ["Zn", 0.4143, 0.7467, 0.8383], ["Si", 0.3886, 0.2176, 0.784], ["O", 0.936, 0.1216, 0.2406], ["O", 0.0582, 0.1542, 0.4575], ["O", 0.4681, 0.5215, 0.1202], ["O", 0.9499, 0.8983, 0.4053], ["O", 0.4527, 0.675, 0.9734], ["O", 0.6946, 0.9256, 0.4516], ["O", 0.7935, 0.5758, 0.7578], ["O", 0.351, 0.6571, 0.3986], ["O", 0.3015, 0.9187, 0.1529], ["O", 0.8403, 0.0311, 0.0666], ["O", 0.065, 0.6236, 0.0982], ["O", 0.5501, 0.1759, 0.0182], ["O", 0.467, 0.972, 0.0285], ["Zn", 0.0045, 0.0257, 0.3441], ["Zn", 0.8629, 0.5783, 0.4329], ["O", 0.867, 0.2273, 0.8475], ["Zn", 0.7666, 0.2646, 0.5808], ["Zn", 0.9144, 0.9154, 0.9787], ["Zn", 0.3255, 0.5436, 0.6317], ["O", 0.1109, 0.8064, 0.9716], ["O", 0.9141, 0.775, 0.0629], ["O", 0.9293, 0.2255, 0.6311], ["Zn", 0.9819, 0.4815, 0.8695], ["Zn", 0.0166, 0.7706, 0.3341], ["O", 0.268, 0.1267, 0.4956], ["O", 0.1671, 0.0388, 0.3176], ["O", 0.7381, 0.3782, 0.6776], ["O", 0.5653, 0.4072, 0.4854], ["O", 0.2215, 0.712, 0.574], ["O", 0.6139, 0.9822, 0.6506], ["O", 0.9923, 0.6268, 0.7911], ["O", 0.7469, 0.4914, 0.3845], ["O", 0.494, 0.3026, 0.7938], ["Si", 0.7149, 0.0058, 0.5581], ["Si", 0.6996, 0.5017, 0.6951], ["O", 0.7178, 0.1326, 0.5165], ["O", 0.1603, 0.5535, 0.4413], ["Zn", 0.0648, 0.987, 0.7528], ["O", 0.3729, 0.3234, 0.121], ["Si", 0.5251, 0.4159, 0.8551], ["O", 0.8219, 0.9728, 0.6304], ["Si", 0.9479, 0.1045, 0.1039], ["Si", 0.1478, 0.5214, 0.0638], ["Zn", 0.8088, 0.848, 0.3747], ["Si", 0.4353, 0.9221, 0.1531], ["O", 0.9367, 0.577, 0.578], ["O", 0.1213, 0.4825, 0.9373], ["O", 0.7017, 0.6312, 0.0838], ["O", 0.1347, 0.4306, 0.1602], ["O", 0.9249, 0.9206, 0.8185], ["Si", 0.4474, 0.3709, 0.4412], ["O", 0.4717, 0.0399, 0.4868], ["Zn", 0.8011, 0.7179, 0.1739], ["O", 0.1679, 0.7642, 0.3709], ["Zn", 0.217, 0.8876, 0.2882], ["Si", 0.5061, 0.0716, 0.9459], ["Zn", 0.7415, 0.5091, 0.0023]]}, "run_times": ["r²SCAN and HSE06 on the channel's crystal in our DFT code (8 atoms): 8 s on 16 vCPUs (Intel Xeon).", "melt, quench and vibrations of the glass with PET-MAD, 6 runs (125 atoms): 3,108 to 3,259 s each on 4 vCPUs (AMD EPYC).", "r²SCAN relaxation of the glass in our DFT code, 6 runs (125 atoms): 172 to 608 s each on 16 vCPUs (AMD EPYC, Intel Xeon).", "levels of the glass in our DFT code, once with HSE06 and twice with dielectric-dependent PBE0, 6 runs (125 atoms): 510 to 662 s each on 16 vCPUs (AMD EPYC, Intel Xeon).", "melt and quench of the insulator on the channel with PET-MAD, 10 runs (295 atoms): 763 to 2,133 s each on 16 vCPUs (AMD EPYC, Intel Xeon).", "r²SCAN relaxation of the stack in our DFT code, 10 runs (391 atoms): 216 to 434 s each on 16 vCPUs (Intel Xeon)."]}